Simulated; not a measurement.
{"formula": "HfRhAs", "space_group": "F-43m", "property": "effective masses", "method": {"name": "r²SCAN without spin–orbit coupling or phonons, as the bare bands' conductivity masses, averaged over each edge's carriers at 300 K", "program": "The DFT code and BoltzTraP2 26.3.1", "known_error": "We have no test on the edges of a gap that may lie between d levels, whose masses depend strongly on the functional."}, "notes": ["The distance to the next band is the least at one k-point, among the states within 0.1 eV of the edge.", "A density-of-states mass gives the effective density of states at 300 K, and can lie under the conductivity mass where a band isn't parabolic."], "structure": {"cell": {"a": 6.045}, "sites": [["Hf", "4a", 0, 0, 0], ["Rh", "4c", 0.25, 0.25, 0.25], ["As", "4b", 0.5, 0.5, 0.5]], "relaxed_in": "r²SCAN", "starting_structure": "a calculated one from the Alexandria database"}, "values": {"electron_mass_mₑ": 0.29, "electron_density_of_states_mass_mₑ": 0.26, "effective_density_of_conduction_states_at_300_K_per_cm3": 3.2e+18, "conduction_bottom_at": "Γ", "distance_to_the_next_conduction_band_eV": 1.44, "hole_mass_mₑ": 0.4, "hole_density_of_states_mass_mₑ": 1.3, "effective_density_of_valence_states_at_300_K_per_cm3": 3.9e+19, "valence_top_at": "Γ", "distance_to_the_next_valence_band_eV": 0.0}, "ground_state": {"method": "r²SCAN", "program": "dft", "energy_above_hull_meV_per_atom": 0, "magnetic_order": "none"}, "notes_on_the_results": {"notes": ["Three bands meet at the valence top, to within 5 meV.", "The remaining notes are on the crystal's structure and ground state.", "At its size, the gap in r²SCAN is typically 20 to 40% too narrow, by our tests, and can be under half the real one."]}, "run_times": {"this_property": ["r²SCAN single point with band energies, 7 runs (3 atoms, 432 k-points): from 7 s (bands at 1 k-point) to 17 s (bands at 320 k-points) on 4 vCPUs (Intel Xeon), summing to 89 s.", "BoltzTraP2, band interpolation and Boltzmann transport (3 atoms, 4 bands, 453 irreducible k-points): 39 s on 4 vCPUs (AMD EPYC).", "Together these used 8.5 vCPU-minutes."]}}